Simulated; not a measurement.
{"formula": "Cu6Au3Zn", "space_group": "P2_1/m", "property": "Bader charges", "method": {"name": "r²SCAN, with Bader's analysis of the density", "program": "our DFT code", "known_error": "In our tests on over 100 crystals, our DFT code's and VASP's mean charges of an element differed by 0.01 e in the median, and by about 0.3 e at most, in perchlorates, where our DFT code's match a calculation with all the electrons."}, "notes": ["Sites are numbered by element in the order of the structure's list, and are given only where an element's atoms differ by 0.05 e or more.", "A Bader charge is not an oxidation state: in a salt it's usually smaller, and in an alloy it also counts how the atoms share the space.", "Our own script averages the atoms' charges, and gives any maximum of the density on a bond between two like atoms of a non-metal or metalloid to those atoms.", "Electrons between the atoms, as in an electride, count as an atom's unless the density has a maximum there.", "The values leave out spin–orbit coupling."], "values": {"mean_charges_e": {"Cu": 0.19, "Au": -0.48, "Zn": 0.31}, "charges_of_unlike_sites_e": {"Cu1": 0.2, "Cu2": 0.18, "Cu3": 0.12, "Cu4": 0.31, "Cu5": 0.21, "Cu6": 0.13, "Au1": -0.44, "Au2": -0.49, "Au3": -0.53}, "mean_basin_volumes_Å3": {"Cu": 11.4, "Au": 18.3, "Zn": 12.0}}, "structure": {"cell": {"a": 7.13, "b": 4.357, "c": 9.496, "beta": 113.24}, "sites": [["Cu", "2e", 0.0517, 0.25, 0.3648], ["Cu", "2e", 0.1647, 0.25, 0.6726], ["Cu", "2e", 0.2488, 0.25, 0.961], ["Cu", "2e", 0.4607, 0.25, 0.573], ["Cu", "2e", 0.6797, 0.25, 0.1775], ["Cu", "2e", 0.8832, 0.25, 0.7772], ["Au", "2e", 0.3505, 0.25, 0.2726], ["Au", "2e", 0.5582, 0.25, 0.8785], ["Au", "2e", 0.7721, 0.25, 0.4775], ["Zn", "2e", 0.9608, 0.25, 0.0705]], "relaxed_in": "r²SCAN", "starting_structure": "a calculated one from the Alexandria database"}, "ground_state": {"method": "r²SCAN", "program": "our DFT code", "energy_above_hull_meV_per_atom": 24, "magnetic_order": "none"}, "run_times": {"this_property": ["Our DFT code, r²SCAN single point with Bader charges (20 atoms, 324 k-points): 76 s on 16 vCPUs (Intel Xeon)."]}}